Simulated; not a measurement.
{"formula": "SrAuSi3", "space_group": "I4mm", "property": "the elastic constants, and the bulk, shear and Young's moduli, in HSE06+D3", "method": {"name": "small strains in HSE06, starting from the crystal as relaxed in HSE06+D3", "program": "dft", "run_in": "HSE06+D3", "as_run": ["The DFT code strained the relaxed crystal in HSE06+D3. Its stresses are corrected for a coarse k-mesh by runs of r²SCAN+rVV10. r²SCAN+rVV10 has next to no gap there, so a second coarse mesh checks that correction."], "in_general": "The crystal is relaxed in HSE06, with D3 dispersion if its ground state is in HSE06+D3 or has layers, chains or molecules, and strained slightly along each independent direction, in its magnetic order. Each cell's atoms are relaxed on a coarse k-mesh, and r²SCAN's change of stress on a fine one corrects for that, except in magnetic, correlated or nearly gapless insulators. The moduli are Hill's means at 0 K. The DFT code relaxes the crystal and each strained cell's atoms, and gives the stresses. Our own scripts combine them and fit the constants.", "caveats": ["Those differ slightly, which adds to the error of any difference between the runs, and can by itself fail a check."]}, "notes": ["The DFT code strained the relaxed crystal in HSE06+D3. Its stresses are corrected for a coarse k-mesh by runs of r²SCAN+rVV10. r²SCAN+rVV10 has next to no gap there, so a second coarse mesh checks that correction."], "structure": {"cell": {"a": 4.33, "c": 9.827}, "sites": [["Sr", "2a", 0, 0, 0], ["Au", "2a", 0, 0, 0.366], ["Si", "2a", 0, 0, 0.6168], ["Si", "4b", 0, 0.5, 0.2406]], "relaxed_in": "HSE06+D3", "starting_structure": "a calculated one from the Materials Project"}, "values": {"bulk_modulus_in_HSE06+D3_in_GPa": 102, "shear_modulus_in_HSE06+D3_in_GPa": 53, "Young's_modulus_in_HSE06+D3_in_GPa": 135}, "notes_on_the_results": {"notes": ["Elastic constants in GPa (atoms relaxed under strains of about 2%, x along a and y in the plane of a and b): C₁₁ = 155, C₁₂ = 76.3, C₁₃ = 71.5, C₃₃ = 166, C₄₄ = 69.8, C₆₆ = 45.9.", "A polycrystal, by Hill's mean: bulk modulus 102 GPa, shear modulus 52.8 GPa, Young's modulus 135 GPa, Poisson's ratio 0.28.", "With 243 k-points on the coarse mesh in place of 147, the bulk and shear moduli are 102 and 53.4 GPa, and single strains' stiffnesses move by up to 3%.", "Held at HSE06+D3's lattice and not its own, and with its atoms relaxed, r²SCAN+rVV10 gives a bulk modulus of 113 GPa and a shear modulus of 53.4 GPa."], "on_the_method": {"caveats": ["With 243 k-points on the coarse mesh in place of 147, the bulk and shear moduli are 102 and 53.4 GPa, and single strains' stiffnesses move by up to 3%."]}}, "run_times": {"this_calculation": ["r²SCAN+rVV10 relaxation in a fixed cell for the elastic constants, 5 runs (5 atoms, 16×16×16 k-mesh): from 29 s (5 steps) to 3.3 min (6 steps) on 16 vCPUs, summing to 7.5 min.", "HSE06+D3 relaxation in a fixed cell for the elastic constants, 4 runs (5 atoms, 147 k-points): from 1.8 min (5 steps) to 7.3 min (4 steps) on 16 vCPUs (AMD EPYC), summing to 13 min.", "r²SCAN+rVV10 single point for the elastic constants, 8 runs (5 atoms): from 7 s (147 k-points) to 9 s (243 k-points) on 4 vCPUs (AMD EPYC), summing to 63 s.", "r²SCAN+rVV10 single point for the elastic constants, 4 runs (5 atoms, 16×16×16 k-mesh): 18 to 37 s each on 16 vCPUs, summing to 93 s.", "HSE06+D3 single point for the elastic constants, 4 runs (5 atoms, 243 k-points): 34 s to 1.7 min each on 16 vCPUs, summing to 4.1 min.", "Together these used 7.0 vCPU-hours."]}}